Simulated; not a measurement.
{"material": "amorphous Ga₉Se₈₁Te₁₀", "family": "selector and phase-change alloys", "design": {"base": "Se", "second": "Ga", "second_percent": 9, "third": "Te", "third_percent": 10, "fourth": null, "fourth_percent": 0}, "nominal_atomic_percent": {"Ga": 9.0, "Se": 81.0, "Te": 10.0}, "method": "One cell of this glass. A learned potential (a NEP) made a melt of about 100 atoms at 1400 K. The DFT code then cooled it on r²SCAN+rVV10's own forces, from 1200 to 300 K at 14 K/ps under 0.3 GPa, at Γ, with large-core PAW datasets, a cutoff of 300 eV, a smearing of 0.15 eV, steps of 10 fs and a loose convergence of the electrons. It then relaxed the atoms and the volume at 0 K, with its usual datasets. One cell's values scatter about the glass's. The load was chosen to bring six trial glasses near their measured densities when a learned potential cooled them. So fast a quench leaves more disorder than a real glass has, and the composition may really crystallise or unmix. The DFT code calculated the cells in r²SCAN+rVV10 at Γ, without spin. A cell counts as relaxed if no force is over 0.15 eV/Å. A learned potential proposes how the ions follow a strain or a field, and directions in which it slides are pinned. That can leave one cell's modulus a fifth too high. The moduli are Voigt's averages, an upper bound. Neighbours are counted within 0.4 Å of the sum of their covalent radii but not across four-membered rings, and their means are over the atoms. The mean bond length averages each kind of bond's median. The formation energy is from the elements' crystals, in the same build and at the same cutoff but on their own k-meshes, with no correction. The electrons' responses are plain r²SCAN's. ε∞ and the Born charges are by perturbation theory, on a shifted 2×2×2 mesh. The spectrum is the DFT code's, of independent electrons on a 2×2×2 mesh, with the empty bands raised by HSE06's shift. Tauc's line is fitted where α is 100,000 to 400,000 per cm. The index is at 1550 nm, from that spectrum alone. The index leaves out the defects' absorption, below the Tauc gap or under 0.25 eV in r²SCAN. From that cut up to the foot of the range of Tauc's fit, or to 0.2 eV above the cut if that is higher, ε₂ is capped by a curve of Tauc's form, (1 − cut/E)², which is scaled to meet the spectrum there, so that ε₂ falls to zero with no step. That shape is a choice. The cut, and the share of ε₂ that the cap keeps, are the whole glass's. A nearly gapless cell's index can be a fifth from the others'. In plain r²SCAN this cell's gap is 0.57 eV at Γ, but 0.37 eV on the spectrum's mesh, so a gap at Γ overstates its band gap.", "check_against_measurements": "None of these values has been checked against measurements.", "atoms_in_the_cell": {"Ga": 8, "Se": 79, "Te": 10}, "density_g_per_cm3": 4.497, "youngs_modulus_gpa": null, "mean_coordination": 2.247, "mean_bond_length_angstrom": 2.423, "formation_energy_ev_per_atom": -0.04, "refractive_index": 2.903, "tauc_gap_ev": 1.097, "bulk_modulus_gpa": null, "shear_modulus_gpa": null, "electronic_dielectric_constant": 9.325, "hse06_gap_between_levels_at_gamma_ev": 0.868, "failures": [], "structure_relaxed_by_dft": {"cubic_cell_side_angstrom": 14.392, "positions_angstrom": {"Ga": [[8.892, 6.779, 3.158], [0.627, 7.361, 7.72], [10.873, 4.881, 1.004], [11.123, 11.141, 0.164], [0.038, 10.896, 9.208], [1.865, 3.874, 0.489], [5.543, 1.778, 7.843], [14.338, 10.619, 12.869]], "Se": [[9.09, 13.29, 5.349], [2.767, 0.336, 10.781], [8.357, 0.406, 2.125], [11.722, 14.392, 1.678], [12.235, 13.231, 14.091], [5.182, 13.845, 8.157], [2.26, 7.735, 5.948], [4.213, 7.083, 7.108], [10.945, 7.15, 1.897], [12.769, 13.122, 3.365], [2.679, 11.004, 5.121], [6.263, 4.29, 3.425], [4.956, 7.97, 10.795], [13.289, 11.763, 11.112], [9.06, 7.264, 5.491], [7.236, 2.585, 9.322], [12.729, 9.245, 14.187], [1.982, 14.346, 3.187], [3.169, 13.08, 12.452], [11.737, 2.942, 12.359], [12.35, 6.863, 4.114], [4.931, 14.296, 0.639], [6.578, 1.872, 5.58], [3.558, 3.504, 2.227], [2.885, 13.725, 8.663], [0.384, 11.11, 5.618], [6.819, 9.133, 11.651], [9.567, 10.618, 12.765], [3.59, 3.308, 7.622], [8.484, 4.328, 0.502], [0.794, 7.003, 11.398], [2.01, 6.482, 9.531], [12.002, 0.053, 9.756], [3.659, 7.712, 2.639], [6.735, 13.66, 11.3], [13.88, 2.106, 12.0], [5.11, 11.994, 11.674], [8.651, 4.36, 3.532], [3.026, 11.365, 0.907], [11.515, 5.837, 7.57], [7.64, 10.814, 8.206], [6.389, 11.725, 3.498], [0.499, 1.81, 8.395], [11.205, 12.793, 6.332], [6.246, 4.597, 11.806], [4.928, 4.997, 6.465], [13.329, 9.012, 8.136], [9.175, 9.136, 8.601], [10.129, 10.889, 2.317], [11.308, 3.334, 2.77], [8.554, 1.243, 14.355], [2.868, 2.853, 12.952], [13.681, 5.667, 6.566], [2.232, 4.081, 4.079], [5.682, 10.267, 6.906], [12.077, 8.491, 10.422], [7.147, 7.782, 1.803], [14.288, 0.234, 4.308], [1.427, 6.8, 2.531], [9.936, 9.382, 5.582], [12.224, 5.006, 13.434], [4.693, 6.293, 12.401], [0.15, 2.391, 1.259], [8.395, 5.098, 12.591], [13.027, 2.191, 6.988], [0.703, 11.747, 0.503], [1.239, 6.202, 0.298], [14.382, 12.544, 7.43], [6.185, 9.618, 4.751], [0.395, 3.318, 10.163], [2.283, 10.219, 9.859], [8.263, 0.539, 8.754], [1.843, 9.239, 11.913], [8.483, 7.844, 10.666], [11.376, 2.022, 8.648], [3.333, 13.242, 4.847], [12.252, 9.011, 4.73], [13.667, 3.723, 2.955], [5.976, 0.569, 2.597]], "Te": [[2.74, 1.936, 5.426], [10.624, 8.247, 12.737], [10.627, 12.473, 8.794], [5.189, 2.175, 13.757], [8.829, 13.634, 12.743], [8.923, 1.288, 6.308], [3.806, 9.021, 0.467], [7.696, 11.06, 1.474], [11.835, 5.925, 10.057], [5.879, 5.609, 1.334]]}}, "notes_on_the_results": {"why_null": "Values of youngs_modulus_gpa, bulk_modulus_gpa and shear_modulus_gpa that aren't known to be sound are left out."}, "run_times": ["melt and quench on a learned NEP in LAMMPS, and an anneal on PET-MAD-S 1.6, of which only 4 hot melts are used here, 6 runs (97 to 103 atoms): 671 to 1,353 s each on 4 vCPUs (AMD EPYC, Intel Xeon).", "r²SCAN+rVV10 dynamics in the DFT code, for one of a quench's four stages, 16 runs (97 to 103 atoms): 189 to 286 s each on one H100.", "r²SCAN+rVV10 relaxation, 4 runs (97 to 103 atoms): 140 to 218 s each on 8 vCPUs (AMD EPYC).", "r²SCAN optical spectrum and HSE06 levels in the DFT code, 4 runs (97 to 103 atoms): 176 to 478 s each on 16 vCPUs (AMD EPYC).", "r²SCAN+rVV10 elastic constants in the DFT code, with the ions' moves proposed by the learned potential PET-MAD-S 1.6, 4 runs (97 to 103 atoms): 183 to 372 s each on 16 vCPUs (AMD EPYC, Intel Xeon).", "r²SCAN response to a field in the DFT code (97 atoms): 37 s on one H100.", "r²SCAN+rVV10 force constants in the DFT code, along moves proposed by the learned potential PET-MAD-S 1.6 (97 atoms): 386 s on 16 vCPUs (Intel Xeon)."]}